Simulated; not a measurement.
{"series": "Wet etching by H₂O₂, as an oxidant, with 3 further water molecules: Ge–GeH₃, with H or OH on the centre", "what_changes": "the number of OH groups on the centre", "about": "These values are gathered from the members' own records, and the series may have further members that aren't given here. A pair of members is compared in the methods that have both. The methods disagree on it if two put it in opposite orders, each by more than any stated margin, and it's otherwise too close to tell if one is within that margin. Signs are counted likewise. A percentage is null where the mean size is within the margin. Agreement between methods doesn't show that they're right.", "quantities": [{"quantity": "the free-energy barrier at 25 °C, in kJ/mol, as the largest rise from the separate reactants, their complex or an intermediate", "methods_and_checks": ["Each cluster is a free molecule, whose name gives the bond that breaks after a dash, or as atoms 1 and 2 of its SMILES, and one step's rate isn't a film's etch rate. The functionals' values are def2-TZVPD single points by PySCF 2.15.1, in SMD water unless another continuum is named, on B3LYP-D4's structures, which a learned potential proposed, and with B3LYP-D4's vibrations. Any CCSD(T) is Psi4 1.11's DLPNO, with MP2's correction to the basis limit and ωB97M-V's solvation. The separate reactants are the cluster alone, and the etchant with its waters, each at 1 mol/L but for water, which is pure. Every method's barrier is along the path whose top is the lowest found by ωB97M-V, though it may start from a minimum beside that path, and every method's highest free energy is on that same path, which needn't be the lowest by the other methods. These calculations missed their check against measurements. ωB97M-V's barriers are 13 kJ/mol (17%) off on average for molecules in water, and order 49 of 53 clearly different pairs rightly, but its differences are about as far off as the measured ones are large. Against films' etch rates it's 27 kJ/mol (30%) off for Si, Ge and their compounds, and 44 (54%) too low for metals' oxides. It orders only 24 of 35 clear pairs of films rightly, and wrongly makes nitride faster than silica in dilute HF, and Ge slower than Si in H₂O₂.", "In our oxidations by peroxides, ωB97M-V is on average 14 kJ/mol (about 12% of the barrier) above CCSD(T) at 100 highest saddles whose O–O is over 1.7 Å, by up to 49, but on average level with it at 292 shorter ones. So a barrier with a long O–O is probably too high, and its choice between two mechanisms with unlike O–O lengths is unreliable.", "The products' complex is the lowest oxidised form that was found, which may lie further steps beyond the last saddle."], "members": [{"member": "GeH₃–GeH₃", "note": "Oxidation in one step. Its record lists a doubt.", "ωB97M-V": 171.6, "PBE0-D3(BJ)": 162.3, "LC-ωPBE-D3(BJ)": 195.5, "ωB97M-V in C-PCM": 174.0}, {"member": "GeH₂(OH)–GeH₃", "note": "Oxidation in several steps.", "ωB97M-V": 148.3, "PBE0-D3(BJ)": 137.7, "r²SCAN-D4": 104.5, "LC-ωPBE-D3(BJ)": 171.2, "ωB97M-V in C-PCM": 151.5}, {"member": "GeH(OH)₂–GeH₃", "note": "Oxidation in several steps. Its record lists a doubt.", "ωB97M-V": 139.6, "PBE0-D3(BJ)": 126.5, "r²SCAN-D4": 91.5, "LC-ωPBE-D3(BJ)": 162.3, "ωB97M-V in C-PCM": 130.5}, {"member": "Ge(OH)₃–GeH₃", "note": "Oxidation in several steps.", "ωB97M-V": 125.1, "PBE0-D3(BJ)": 110.0, "r²SCAN-D4": 74.8, "LC-ωPBE-D3(BJ)": 147.6, "ωB97M-V in C-PCM": 111.4}]}, {"quantity": "the path's highest free energy above the separate reactants at 25 °C, in kJ/mol", "methods_and_checks": ["Each cluster is a free molecule, whose name gives the bond that breaks after a dash, or as atoms 1 and 2 of its SMILES, and one step's rate isn't a film's etch rate. The functionals' values are def2-TZVPD single points by PySCF 2.15.1, in SMD water unless another continuum is named, on B3LYP-D4's structures, which a learned potential proposed, and with B3LYP-D4's vibrations. Any CCSD(T) is Psi4 1.11's DLPNO, with MP2's correction to the basis limit and ωB97M-V's solvation. The separate reactants are the cluster alone, and the etchant with its waters, each at 1 mol/L but for water, which is pure. Every method's barrier is along the path whose top is the lowest found by ωB97M-V, though it may start from a minimum beside that path, and every method's highest free energy is on that same path, which needn't be the lowest by the other methods. These calculations missed their check against measurements. ωB97M-V's barriers are 13 kJ/mol (17%) off on average for molecules in water, and order 49 of 53 clearly different pairs rightly, but its differences are about as far off as the measured ones are large. Against films' etch rates it's 27 kJ/mol (30%) off for Si, Ge and their compounds, and 44 (54%) too low for metals' oxides. It orders only 24 of 35 clear pairs of films rightly, and wrongly makes nitride faster than silica in dilute HF, and Ge slower than Si in H₂O₂.", "In our oxidations by peroxides, ωB97M-V is on average 14 kJ/mol (about 12% of the barrier) above CCSD(T) at 100 highest saddles whose O–O is over 1.7 Å, by up to 49, but on average level with it at 292 shorter ones. So a barrier with a long O–O is probably too high, and its choice between two mechanisms with unlike O–O lengths is unreliable.", "The products' complex is the lowest oxidised form that was found, which may lie further steps beyond the last saddle."], "members": [{"member": "GeH₃–GeH₃", "ωB97M-V": 171.6, "PBE0-D3(BJ)": 162.3, "LC-ωPBE-D3(BJ)": 195.5, "ωB97M-V in C-PCM": 174.0}, {"member": "GeH₂(OH)–GeH₃", "ωB97M-V": 148.3, "PBE0-D3(BJ)": 137.7, "r²SCAN-D4": 104.5, "LC-ωPBE-D3(BJ)": 171.2, "ωB97M-V in C-PCM": 151.5}, {"member": "GeH(OH)₂–GeH₃", "ωB97M-V": 139.6, "PBE0-D3(BJ)": 126.5, "r²SCAN-D4": 91.5, "LC-ωPBE-D3(BJ)": 162.3, "ωB97M-V in C-PCM": 130.5}, {"member": "Ge(OH)₃–GeH₃", "ωB97M-V": 125.1, "PBE0-D3(BJ)": 110.0, "r²SCAN-D4": 74.8, "LC-ωPBE-D3(BJ)": 147.6, "ωB97M-V in C-PCM": 111.4}]}, {"quantity": "the free energy of the whole reaction with the neutral reagent, between separate molecules with no explicit water at 25 °C, in kJ/mol", "methods_and_checks": ["Each cluster is a free molecule, whose name gives the bond that breaks after a dash, or as atoms 1 and 2 of its SMILES, and one step's rate isn't a film's etch rate. The functionals' values are def2-TZVPD single points by PySCF 2.15.1, in SMD water unless another continuum is named, on B3LYP-D4's structures, which a learned potential proposed, and with B3LYP-D4's vibrations. Any CCSD(T) is Psi4 1.11's DLPNO, with MP2's correction to the basis limit and ωB97M-V's solvation. The separate reactants are the cluster alone, and the etchant with its waters, each at 1 mol/L but for water, which is pure.", "Against eight measured equilibria, ωB97M-V's net reactions are 28 kJ/mol (109%) too favourable for the four in which HF replaces a borate's OH, and 6 (47%) off on average for the rest."], "members": [{"member": "GeH₃–GeH₃", "ωB97M-V": -346.6, "PBE0-D3(BJ)": -330.4, "r²SCAN-D4": -339.3, "LC-ωPBE-D3(BJ)": -344.6, "CCSD(T)": -353.3, "ωB97M-V in C-PCM": -341.0}, {"member": "GeH₂(OH)–GeH₃", "ωB97M-V": -370.8, "PBE0-D3(BJ)": -354.2, "r²SCAN-D4": -364.3, "LC-ωPBE-D3(BJ)": -369.0, "CCSD(T)": -378.1, "ωB97M-V in C-PCM": -367.5}, {"member": "GeH(OH)₂–GeH₃", "ωB97M-V": -373.8, "PBE0-D3(BJ)": -357.1, "r²SCAN-D4": -367.5, "LC-ωPBE-D3(BJ)": -372.7, "CCSD(T)": -381.3, "ωB97M-V in C-PCM": -374.1}, {"member": "Ge(OH)₃–GeH₃", "ωB97M-V": -364.1, "PBE0-D3(BJ)": -348.6, "r²SCAN-D4": -358.7, "LC-ωPBE-D3(BJ)": -365.0, "CCSD(T)": -372.7, "ωB97M-V in C-PCM": -367.6}], "agreement": {"margin": 4.0, "all methods": {"on_each_member's_sign": {"agree": 4, "disagree": 0}, "on_each_pair's_order": {"agree": 4, "disagree": 0, "too_close_to_tell": 2}}, "PBE0-D3(BJ) against ωB97M-V": {"on_each_member's_sign": {"agree": 4, "disagree": 0}, "on_each_pair's_order": {"agree": 5, "disagree": 0, "too_close_to_tell": 1}, "mean_difference": 16.3, "mean_absolute_difference_as_percent_of_the_mean_size": 4.5, "mean_absolute_difference_in_changes_between_members_as_percent_of_their_mean_size": 4.5}, "r²SCAN-D4 against ωB97M-V": {"on_each_member's_sign": {"agree": 4, "disagree": 0}, "on_each_pair's_order": {"agree": 5, "disagree": 0, "too_close_to_tell": 1}, "mean_difference": 6.38, "mean_absolute_difference_as_percent_of_the_mean_size": 1.8, "mean_absolute_difference_in_changes_between_members_as_percent_of_their_mean_size": 6.7}, "LC-ωPBE-D3(BJ) against ωB97M-V": {"on_each_member's_sign": {"agree": 4, "disagree": 0}, "on_each_pair's_order": {"agree": 4, "disagree": 0, "too_close_to_tell": 2}, "mean_difference": 1.0, "mean_absolute_difference_as_percent_of_the_mean_size": 0.4, "mean_absolute_difference_in_changes_between_members_as_percent_of_their_mean_size": 10.6}, "CCSD(T) against ωB97M-V": {"on_each_member's_sign": {"agree": 4, "disagree": 0}, "on_each_pair's_order": {"agree": 5, "disagree": 0, "too_close_to_tell": 1}, "mean_difference": -7.52, "mean_absolute_difference_as_percent_of_the_mean_size": 2.1, "mean_absolute_difference_in_changes_between_members_as_percent_of_their_mean_size": 6.7}, "ωB97M-V in C-PCM against ωB97M-V": {"on_each_member's_sign": {"agree": 4, "disagree": 0}, "on_each_pair's_order": {"agree": 4, "disagree": 0, "too_close_to_tell": 2}, "mean_difference": 1.28, "mean_absolute_difference_as_percent_of_the_mean_size": 0.9, "mean_absolute_difference_in_changes_between_members_as_percent_of_their_mean_size": 35.0}}}]}